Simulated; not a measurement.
{"formula": "Sc2Ni2Sn", "space_group": "Immm", "property": "electric field gradients and quadrupole couplings", "method": {"name": "r²SCAN", "program": "our DFT code", "known_error": "In our tests on 74 crystals, 83 quadrupole couplings of various elements lay typically 10% from the measured ones, and within 25% four times in five, though small ones can be far off."}, "notes": ["The gradients are for atoms at rest. Vzz is the tensor's principal value of largest size. A coupling is the size of eQVzz/h, for the isotope's tabulated quadrupole moment Q (Stone, IAEA, INDC(NDS)-0833, 2021).", "Spin–orbit coupling is left out, which can move the gradients at and beside Sn. In our tests it moved some heavy elements' by next to nothing, and Bi's in Bi₂Se₃ by over half.", "The gradient at Ni is less sure than the known error says. In our repeats of gradients over 0.3 × 10²¹ V/m² that passed our other checks, our DFT code's and VASP's sizes differed by over a quarter at 17 of 48 sites of Ni and 12 of 44 of Ir, against 4% of all others."], "caution": "Some of these results are doubtful; see the notes after them.", "values": {"sites": {"Sc": {"Vzz_1e21_V_per_m2": 1.34, "asymmetry": 0.3, "Vzz_axis": "along b", "isotope": "45Sc", "quadrupole_coupling_size_MHz": 7.14, "highest_NQR_line_MHz": 1.52}, "Ni": {"Vzz_1e21_V_per_m2": 6.24, "asymmetry": 0.61, "isotope": "61Ni", "quadrupole_coupling_size_MHz": 24.4, "highest_NQR_line_MHz": 12.9}, "Sn": {"Vzz_1e21_V_per_m2": 9.56, "asymmetry": 0.4}}}, "structure": {"cell": {"a": 4.229, "b": 5.337, "c": 7.579}, "sites": [["Sc", "4i", 0, 0, 0.2965], ["Ni", "4g", 0, 0.2821, 0], ["Sn", "2b", 0, 0.5, 0.5]], "relaxed_in": "r²SCAN", "starting_structure": "a calculated one from the Alexandria database"}, "ground_state": {"method": "r²SCAN", "program": "our DFT code", "energy_above_hull_meV_per_atom": 34, "magnetic_order": "none"}, "notes_on_the_results": {"notes": ["At Ni and Sn, a coarser mesh of k-points may change the gradient by up to a quarter, or by 0.04 × 10²¹ V/m² where it is small.", "The remaining notes are on the crystal's structure and ground state.", "Another structure of this formula, a measured one (COD 1539766) in space group P4/mbm, lies 21 meV per atom below the crystal."]}, "run_times": {"this_property": ["Our DFT code, r²SCAN single point with electric field gradients (5 atoms, 4,800 k-points): 38 s on 16 vCPUs (Intel Xeon).", "Our DFT code, r²SCAN single point with electric field gradients (5 atoms, 2,304 k-points): 37 s on 4 vCPUs (Intel Xeon).", "Together these used 13 vCPU-minutes."]}}